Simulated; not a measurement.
{"property": "adsorption energy", "adsorbate": "HfCp2Me2", "adsorbate_name": "bis(cyclopentadienyl)dimethylhafnium", "adsorbate_formula": "C12H16Hf", "surface": "bare β-Mo₂N(001)", "series": ["Adsorption of compounds of Hf on bare β-Mo₂N(001), changing the ligands"], "definition": "The energy of the slab with one adsorbate, less those of the relaxed clean slab and the free adsorbate, so that a negative one means binding. It has no zero-point, thermal or spin–orbit term.", "method": "Plane-wave PAW DFT, with a dipole correction and Gaussian smearing of 0.2 eV, extrapolated to none. r²SCAN+rVV10 relaxed the slabs at a cutoff of 570 eV with a shifted 2×2 mesh, and their energies are single points with a Γ-centred 3×3 mesh. rev-vdW-DF2 and vdW-DF2 each relaxed the lowest structure and its references again, with no search of its own (so a looser form may be lower in it) and with the slab scaled to its own lattice, at 510 eV (570 for vdW-DF2). The free adsorbate is in a box, at Γ with 0.01 eV of smearing, relaxed from a conformer that the learned potential OrbMol chose. The DFT code's cutoffs are the middle of a smooth edge, and its single points have its search for lower electronic states. The slab's runs have no spin, though r²SCAN+rVV10 would lower the clean one's free energy at this smearing by 0.04 eV by making it magnetic, which is probably an artefact.", "slab": "The slab was cut from the bulk crystal, with 4 atomic layers. The lowest 2 are held at the bulk's places. The best arrangements from annealing with the learned potential PET-MAD-S were at most 0.01 eV lower in DFT. Its cell has 64 Mo and 32 N, and one adsorbate on one side, which is 0.69 per nm².", "search": "The learned potential PET-MAD with D3 and another learned potential proposed poses from 240 starts and 48 further moves. DFT took a few steps in 14 trials, and went on to relax 2. The search was for the whole molecule, and didn't look for its reactions, whose products may lie much lower. A further search with PET-MAD, from 80 more starts, let the molecule's ligands slip on its metal, and DFT's trials include its best whole poses. Starts were put in contact, so a barrier may lie between the gas and a structure here.", "known_errors": "Against 5 measured energies of small molecules on RuO₂, IrO₂ and TiN, r²SCAN+rVV10 failed our check. It missed them by 0.47 eV on average (41% of their mean), mostly binding too strongly. The other methods' errors in the energies were 31% in rev-vdW-DF2, 17% in vdW-DF2 and 36% in RPBE. None of those adsorbates had Hf. Against the RPA on its own structures, on Cu, Ru, Mo and TiN, r²SCAN+rVV10 bound molecules more strongly by 0.42 eV on average (44%, in 38 cases), and atoms and radicals by 0.45 eV (12%, in 17). rev-vdW-DF2 did so by 21% and 13%. In 70 random cases, two searches that were at least as thorough as this one differed by over 0.05 eV in five (by up to 1.2 eV, or about 50%), and in a sixth only one of them found a minimum with the molecule whole. So a lower structure is missed in a few per cent or more. In 25 cases, 1.3 to 2 times the area moved the energy by 0.02 eV on average (1%), and 0.19 at most. On ten metallic faces two more held layers moved CO's and O's energies by 0.06 eV on average (2%), and by 0.13 at most.", "notes": ["A ligand has slipped or loosened, so that 8 of the molecule's 12 Hf–C bonds are still near a normal length.", "The energies here count from a higher, metastable form."], "doubts": ["Some of these results are doubtful; see the notes after them."], "adsorption_energy_eV": {"r²SCAN+rVV10": -2.53, "rev-vdW-DF2": -2.24, "vdW-DF2": -0.35}, "agreement": "The 3 functionals agree on the sign. They span 2.18 eV, or 86% of r²SCAN+rVV10's value.", "in_r²SCAN+rVV10": {"geometry": {"about": "A bond here is a distance within 0.4 Å of the sum of two covalent radii, or 0.3 Å with H.", "binding": "Its Hf is bonded to 2 Mo and 1 N of the surface; 4 of its C are each bonded to 1 Mo of the surface; 2 of its C are each bonded to 2 Mo of the surface; 2 of its H are each bonded to 1 Mo of the surface. Within the adsorbate 3 Hf–C bonds opened and 2 Hf–H bonds formed.", "bonds_to_the_surface": {"adsorbate Hf (which had bonds to 12 C) to surface Mo (which had 3 N among its neighbours)": {"ang": [2.88], "bond_index_ICOBI": [0.36]}, "adsorbate Hf (which had bonds to 12 C) to surface Mo (which had 2 N among its neighbours)": {"ang": [2.92], "bond_index_ICOBI": [0.31]}, "adsorbate Hf (which had bonds to 12 C) to surface N (which had bonds to 5 Mo)": {"ang": [2.35], "bond_index_ICOBI": [0.42]}, "adsorbate C (which had bonds to 2 C, 1 H and 1 Hf) to surface Mo (which had 3 N among its neighbours)": {"ang": [2.25, 2.27, 2.28], "bond_index_ICOBI": [0.54, 0.37, 0.38]}, "adsorbate C (which had bonds to 2 C, 1 H and 1 Hf) to surface Mo (which had 2 N among its neighbours)": {"ang": [2.26, 2.37, 2.38], "bond_index_ICOBI": [0.54, 0.27, 0.28]}, "adsorbate C (which had bonds to 3 H and 1 Hf) to surface Mo (which had 3 N among its neighbours)": {"ang": [2.3], "bond_index_ICOBI": [0.46]}, "adsorbate C (which had bonds to 3 H and 1 Hf) to surface Mo (which had 2 N among its neighbours)": {"ang": [2.32], "bond_index_ICOBI": [0.44]}, "adsorbate H (which had bonds to 1 C) to surface Mo (which had 3 N among its neighbours)": {"ang": [2.08], "bond_index_ICOBI": [0.1]}}, "height_of_its_lowest_C_over_the_outermost_Mo_and_N_ang": 1.58, "its_most_changed_bonds_free_and_adsorbed_ang": {"Hf–C": [[2.525, 4.322], [2.534, 4.318], [2.496, 3.176], [2.525, 3.186]], "C–C": [[1.413, 1.521], [1.419, 1.516], [1.412, 1.471], [1.411, 1.462]], "C–H": [[1.079, 1.139], [1.079, 1.129], [1.079, 1.101], [1.095, 1.113]]}, "largest_move_in_the_slab_but_for_H_ang": {"Mo": 0.25}, "shortest_distance_to_its_periodic_images_ang": 4.11}, "parts_of_the_energy_eV": {"straining_the_slab": 0.96, "straining_the_adsorbate": 6.8, "between_its_periodic_images_without_the_slab": 0.0, "joining_the_two_in_those_shapes": -10.29}, "rVV10's_term_within_the_whole_eV": -1.29, "bader_charges_e": {"net_on_the_adsorbate's_atoms": -1.11, "at_its_closest_bonds_before_and_after": {"adsorbate Hf (which had bonds to 12 C)": [2.17, 2.02], "surface N (which had bonds to 5 Mo)": [-1.52, -1.57], "adsorbate C (which had bonds to 3 H and 1 Hf)": [-0.46, -0.51], "adsorbate C (which had bonds to 2 C, 1 H and 1 Hf)": [-0.13, -0.23]}}, "dipole_of_the_free_adsorbate_debye": 1.79, "work_function_clean_and_covered_eV": [3.79, 3.39], "d_band_centre_of_the_clean_site_from_the_fermi_level_eV": {"Mo": -0.35}, "other_relaxed_structures": [{"binding": "It is split into C11H13Hf (bonded to the surface's Mo) and CH3 (bonded to the surface's Mo). Within the adsorbate 1 Hf–C bond opened.", "energy_from_the_same_zero_eV": -2.42}], "structure": {"about": "In Å, from the slab's nearest atom, with z along the outward normal.", "cell_ang": [[12.014, 0.0, 0.0], [0.0, 12.014, 0.0], [0.0, 0.0, 27.0]], "adsorbate": ["Hf -5.54 1.44 2.41", "C -7.73 0.77 3.54", "C -6.71 0.31 4.40", "C -6.02 1.43 4.93", "C -6.65 2.59 4.42", "C -7.68 2.19 3.54", "H -8.43 0.16 2.99", "H -6.50 -0.72 4.63", "H -5.20 1.40 5.63", "H -6.37 3.60 4.65", "H -8.35 2.85 3.00", "C -3.29 1.42 2.94", "C -2.60 0.25 2.28", "C -1.33 0.71 1.71", "C -1.33 2.18 1.75", "C -2.58 2.63 2.36", "H -3.14 1.38 4.03", "H -2.63 -0.73 2.76", "H -0.41 0.13 2.03", "H -0.38 2.74 1.99", "H -2.60 3.57 2.91", "C -5.49 3.88 2.06", "H -6.36 4.38 2.47", "H -4.75 4.62 1.70", "H -4.92 3.50 2.94", "C -5.48 -1.02 2.13", "H -4.92 -0.63 3.00", "H -4.74 -1.75 1.75", "H -6.34 -1.56 2.54"], "nearest_atoms_of_the_slab": ["Mo 0.00 0.00 0.00", "Mo 0.02 2.92 -0.07", "Mo -2.76 2.89 0.13", "Mo -2.87 0.00 0.05", "Mo -6.05 -0.17 0.07", "Mo -5.95 3.00 -0.03", "N -4.48 1.44 0.30", "Mo -5.94 5.88 -0.03", "N -7.54 4.48 0.20", "Mo -5.96 -3.05 -0.11", "N -7.56 -1.61 0.24", "N -1.44 4.58 0.26", "N -1.43 -1.68 0.19", "Mo -2.96 -3.15 -0.03", "Mo -2.95 5.97 -0.12", "N 1.57 1.45 0.26", "Mo -8.94 2.92 -0.03", "Mo -8.98 -0.06 -0.10", "N -4.51 7.43 0.29", "Mo -4.44 4.45 -1.77", "Mo -4.48 -1.59 -1.76", "Mo -1.46 1.46 -1.80", "Mo 0.08 6.00 -0.01", "Mo 0.05 -3.08 -0.11"]}}, "as_the_other_functionals_relaxed_it": {"rev-vdW-DF2": {"lattice_longer_by_percent": 0.3, "bond_from_its_Hf_to_Mo_ang": 2.89}, "vdW-DF2": {"lattice_longer_by_percent": 2.9, "binding": "Its Hf is bonded to 2 Mo and 1 N of the surface; 4 of its C are each bonded to 1 Mo of the surface; 2 of its C are each bonded to 2 Mo of the surface. Within the adsorbate 4 Hf–C bonds opened.", "bond_from_its_Hf_to_Mo_ang": 2.97}}, "orbital_levels_from_the_vacuum_eV": {"about": "An empty level within 1.2 eV of the vacuum is left out.", "r²SCAN+rVV10": {"free_adsorbate": {"highest_filled": -5.95, "lowest_empty": -1.53}}}, "notes_on_the_results": {"doubts": ["It counts as whole, but has 4 Hf–C bonds stretched by over 18%, and so has gone part of the way to a reaction."]}, "runs_below": "They are those on the slab with its adsorbate, and any that ran out of memory. The references' had like inputs, and are left out with their warnings. The first steps were stopped after six on purpose, which the DFT code can call a failure.", "run_times": ["relaxations with a learned potential, and not DFT (125 atoms): 63 s on one shared H100.", "search for poses with the learned potential PET-MAD-S 1.6.0 and D3, 2 runs (125 atoms): 1,282 to 1,294 s each on 16 vCPUs (AMD EPYC, Intel Xeon).", "r²SCAN+rVV10 first steps from several poses in the DFT code, 4 runs (125 atoms): 1,357 to 1,796 s each on 8 vCPUs (AMD EPYC, Intel Xeon).", "r²SCAN+rVV10 relaxation, 2 runs (125 atoms): 1,744 to 2,015 s each on 8 vCPUs (Intel Xeon).", "r²SCAN+rVV10 single point, 2 runs (125 atoms): 624 to 625 s each on 16 vCPUs (AMD EPYC).", "rev-vdW-DF2 relaxation (125 atoms): 869 s on 8 vCPUs (AMD EPYC).", "rev-vdW-DF2 single point (125 atoms): 99 s on 16 vCPUs (AMD EPYC).", "vdW-DF2 relaxation (125 atoms): 3,138 s on 8 vCPUs (Intel Xeon).", "vdW-DF2 single point (125 atoms): 132 s on 16 vCPUs (AMD EPYC)."]}